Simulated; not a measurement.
{"formula": "PdAs2O6", "space_group": "Pmna", "property": "relaxed structure and formation energy", "method": {"name": "r²SCAN", "program": "dft", "known_error": "On oxides and halides in our tests, it missed measured formation enthalpies by 0.07 eV per atom and volumes by 1% on average. Its competing phases and elements may have used one too. Put on one zero, their energies agreed within 0.13 meV per atom in nine of ten, but about one magnetic run in fifty ended in another state."}, "notes": ["A learned potential took the relaxation's first steps, and DFT finished it. No distortion of lower symmetry was looked for, except any that an order of spins or orbitals brings, so the crystal may be unstable against one.", "The hull is built from a list of measured and predicted phases of these elements, in the same method. Most of those were relaxed by a learned potential and then loosely by DFT, which in a few left the potential's cell as it was.", "In our tests the cohesive energies of 22 transition metals missed by 0.4 eV per atom on average, and a compound carries its elements' errors in proportion.", "A label such as O1 counts that element's sites, in the structure's order.", "The formation energy is relative to fcc Pd (ferromagnetic in r²SCAN, unlike the real metal; the moments lower that metal by about 10 meV per Pd atom), black As (not its usual form) and O₂ molecules.", "In our tests on compounds of Rh, Ir, Pd, Pt or Au with oxygen or a halogen, the gap in r²SCAN was typically 30 to 50% narrower than HSE06's, which may itself be too wide."], "values": {"formation_energy_eV_per_atom": -1.03, "energy_above_hull_meV_per_atom": 62, "cohesive_energy_eV_per_atom": 4.02, "band_gap_eV": 2.1, "gap_is_direct": false, "least_direct_gap_eV": 2.13, "density_g_per_cm3": 4.35, "volume_Å3_per_atom": 14.94, "magnetic_order": "none", "dimensions_of_bonding": 3, "is_polar": false, "nearest_neighbours_Å": {"As–O": 1.66, "Pd–O": 2.01}, "neighbours": {"Pd": "4 O at 2.01 Å [PdO₄ square]", "As": "4 O (2 at 1.66 and 2 at 1.75 Å) [AsO₄ tetrahedron, angles 105 to 123°]", "O1": "2 As at 1.75 Å (125° apart)", "O2": "1 As at 1.66 Å and 1 Pd at 2.01 Å (As–O–Pd 120°)"}, "lowest_mixture_of_other_formulas": [{"formula": "As2O5", "space_group": "P2_12_12_1", "share_of_atoms": 0.778, "formation_energy_eV_per_atom": -1.209, "structure_is_from": "the Materials Project"}, {"formula": "PdO", "space_group": "P4_2/mmc", "share_of_atoms": 0.222, "formation_energy_eV_per_atom": -0.586, "structure_is_from": "the Materials Project"}], "energy_above_that_mixture_meV_per_atom": 41}, "structure": {"cell": {"a": 13.093, "b": 4.559, "c": 4.506}, "sites": [["Pd", "2a", 0, 0, 0], ["As", "4f", 0.1685, 0.5, 0], ["O", "4g", 0.25, 0.3227, 0.25], ["O", "8i", 0.108, 0.2452, 0.8042]], "relaxed_in": "r²SCAN", "before_relaxation": {"source": "a guess, made by putting other elements into another crystal's structure, and relaxing or resizing it with learned potentials", "space_group": "Pmna", "cell": {"a": 12.903, "b": 4.624, "c": 4.631}, "sites": [["Pd", "2a", 0, 0, 0], ["As", "4f", 0.1689, 0.5, 0], ["O", "4g", 0.25, 0.3284, 0.25], ["O", "8i", 0.1086, 0.2449, 0.8115]]}}, "notes_on_the_results": {"notes": ["Through its 4 O, Pd shares corners with 4 As. Through its 4 O, As shares corners with 2 Pd and 2 As (As–O–As 125°).", "The crystal lies 62 meV per atom above another structure of this formula, one from the Materials Project in space group P-31m. That structure has a formation energy of −1.092 eV per atom and 10.6 Å³ per atom, and is listed with 9 atoms in its primitive cell. On its own mesh of k-points, that structure's gap is 1.9 eV in r²SCAN (a full calculation may find another magnetic order, and a gap that differs by about 1 eV). The Materials Project or the COD lists a sample in that space group.", "The relaxed crystal is itself among the listed phases, one built by analogy with a form of PdP₂O₆.", "No moments survive from a start with parallel spins.", "The band gap is indirect, from the zone-boundary point k = (0.5, 0.5, 0.5) to a point near k = (0, 0.38, 0). The least direct gap lies at the zone-boundary point k = (0, 0.5, 0). Here k is in the reciprocal axes of the conventional cell."]}, "run_times": {"relaxation_and_ground_state": ["The learned potential PET-MAD, first guess at the structure, which DFT may not use (18 atoms): 12 s on 4 vCPUs (AMD EPYC).", "r²SCAN single point, 2 runs (18 atoms): 20 s (128 k-points) and 22 s (32 k-points, spin-polarised) on 4 vCPUs (AMD EPYC).", "r²SCAN relaxation (18 atoms, 32 k-points, 6 steps): 24 s on 4 vCPUs (AMD EPYC).", "r²SCAN single point with band energies (18 atoms, 32 k-points, bands at 69 k-points): 9 s on 16 vCPUs (AMD EPYC).", "r²SCAN single point with band energies (18 atoms, 32 k-points, bands at 22 k-points): 18 s on 4 vCPUs (AMD EPYC).", "Together these used 8.8 vCPU-minutes."]}}